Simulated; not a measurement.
{"formula": "SrLaAuGe", "space_group": "F-43m", "property": "Bader charges", "method": {"name": "r²SCAN, with Bader's analysis of the density", "program": "our DFT code", "known_error": "In our tests on over 100 crystals, our DFT code's and VASP's mean charges of an element differed by 0.01 e in the median, and by about 0.3 e at most, in perchlorates, where our DFT code's match a calculation with all the electrons."}, "notes": ["A Bader charge is not an oxidation state: in a salt it's usually smaller, and in an alloy it also counts how the atoms share the space.", "Our own script averages the atoms' charges, and gives any maximum of the density on a bond between two like atoms of a non-metal or metalloid to those atoms.", "Electrons between the atoms, as in an electride, count as an atom's unless the density has a maximum there.", "The values leave out spin–orbit coupling."], "caution": "The crystal's structure or ground state is in some doubt; see the notes after the results.", "structure": {"cell": {"a": 7.583}, "sites": [["Sr", "4a", 0, 0, 0], ["La", "4b", 0.5, 0.5, 0.5], ["Au", "4c", 0.25, 0.25, 0.25], ["Ge", "4d", 0.75, 0.75, 0.75]], "relaxed_in": "r²SCAN", "starting_structure": "a calculated one from the Alexandria database"}, "values": {"mean_charges_e": {"Sr": 1.35, "La": 1.5, "Au": -1.25, "Ge": -1.6}, "mean_basin_volumes_Å3": {"Sr": 18.8, "La": 23.9, "Au": 32.3, "Ge": 34.0}}, "ground_state": {"method": "r²SCAN", "program": "our DFT code", "energy_above_hull_meV_per_atom": 83, "magnetic_order": "none"}, "notes_on_the_results": {"notes": ["The remaining notes are on the crystal's structure and ground state.", "The ground state's bands, in r²SCAN, touch or overlap only slightly, and that functional can close a real gap."]}, "run_times": {"this_property": ["Our DFT code, r²SCAN single point with Bader charges (4 atoms, 2,000 k-points): 13 s on 4 vCPUs (Intel Xeon)."]}}